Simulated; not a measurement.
{"formula": "KCN", "space_group": "Pmmn", "property": "formation and cohesive energy", "units": {"formation energy": "eV per atom", "cohesive energy": "eV per atom"}, "notes": ["These energies are for 0 K, without zero-point motion, and without spin–orbit coupling unless their method names it.", "The starting structure is a calculated one from the Materials Cloud three-dimensional crystals database, as copied in the data set Massive Atomic Diversity, with 6 atoms in the primitive cell.", "At room temperature it is cubic, with its CN ions oriented at random. This is the ordered orthorhombic form that it takes when cold.", "A method without structure_from relaxed the crystal itself. Its time sums all of its runs on this crystal, with any search of magnetic orders. A method with structure_from starts from that ground state, whose runs its time leaves out, and so does one with relaxed_again_from, which then relaxes the crystal by its own method. Runs on elements and free atoms, which many crystals share, are mostly left out too. Machines differ, so like runs' times can differ severalfold. K-points are counted before symmetry."], "calculated": {"learned potentials": [{"method": "MACE-MPA-0 (a learned potential that was trained on PBE), at its own relaxed structure and not DFT's", "program": "UPET 0.3.1; MACE 0.3.16; ASE 3.30", "values": {"formation energy": -0.23}, "vCPU_hours": 0.35, "longest_run": "The learned potentials MACE-MPA-0, PET-MAD, PET-OMat and PET-OMATPES, relaxation in each (15 atoms): 42 s on 4 vCPUs (AMD EPYC)", "time_is_shared_with": ["PET-MAD", "PET-OMATPES", "PET-OMat"]}, {"method": "PET-MAD (a learned potential that was trained on r²SCAN), at its own relaxed structure and not DFT's", "program": "UPET 0.3.1; MACE 0.3.16; ASE 3.30", "values": {"formation energy": -0.388}, "vCPU_hours": 0.35, "longest_run": "The learned potentials MACE-MPA-0, PET-MAD, PET-OMat and PET-OMATPES, relaxation in each (15 atoms): 42 s on 4 vCPUs (AMD EPYC)", "time_is_shared_with": ["PET-OMATPES", "PET-OMat", "MACE-MPA-0"]}, {"method": "PET-OMat (a learned potential that was trained on PBE), at its own relaxed structure and not DFT's", "program": "UPET 0.3.1; MACE 0.3.16; ASE 3.30", "values": {"formation energy": -0.285}, "vCPU_hours": 0.35, "longest_run": "The learned potentials MACE-MPA-0, PET-MAD, PET-OMat and PET-OMATPES, relaxation in each (15 atoms): 42 s on 4 vCPUs (AMD EPYC)", "time_is_shared_with": ["PET-MAD", "PET-OMATPES", "MACE-MPA-0"]}, {"method": "PET-OMATPES (a learned potential that was trained on r²SCAN), at its own relaxed structure and not DFT's", "program": "UPET 0.3.1; MACE 0.3.16; ASE 3.30", "values": {"formation energy": -0.393}, "vCPU_hours": 0.35, "longest_run": "The learned potentials MACE-MPA-0, PET-MAD, PET-OMat and PET-OMATPES, relaxation in each (15 atoms): 42 s on 4 vCPUs (AMD EPYC)", "time_is_shared_with": ["PET-MAD", "PET-OMat", "MACE-MPA-0"]}], "the local density approximation": [{"method": "LDA", "program": "our DFT code", "notes": ["Its PAW files were made for PBE, and in tests two programs' LDA formation energies typically differed by 0.01 eV per atom, and by 0.02 in oxides."], "values": {"formation energy": -0.256}, "vCPU_hours": 0.022, "longest_run": "Our DFT code, LDA relaxation (6 atoms, 72 k-points, 7 steps): 8 s on 4 vCPUs (AMD EPYC)"}], "GGAs": [{"method": "BLYP", "program": "our DFT code", "values": {"formation energy": -0.413}, "vCPU_hours": 0.039, "longest_run": "Our DFT code, BLYP relaxation (6 atoms, 72 k-points, 6 steps): 11 s on 4 vCPUs (Intel Xeon)"}, {"method": "PBE", "program": "VASP 6.6.1", "values": {"formation energy": -0.276}}, {"method": "PBE", "program": "our DFT code", "values": {"formation energy": -0.274}, "vCPU_hours": 0.021, "longest_run": "Our DFT code, PBE relaxation (6 atoms, 72 k-points, 7 steps): 4 s on 4 vCPUs (AMD EPYC)"}, {"method": "PBEsol", "program": "our DFT code", "values": {"formation energy": -0.217}, "vCPU_hours": 0.024, "longest_run": "Our DFT code, PBEsol single point with band energies (6 atoms, 72 k-points, bands at 111 k-points): 6 s on 4 vCPUs (AMD EPYC)"}, {"method": "PBEsol", "program": "VASP 6.6.1", "values": {"formation energy": -0.221}}, {"method": "revPBE", "program": "our DFT code", "values": {"formation energy": -0.273}, "vCPU_hours": 0.037, "longest_run": "Our DFT code, revPBE relaxation (6 atoms, 72 k-points, 6 steps): 9 s on 4 vCPUs (Intel Xeon)"}, {"method": "RPBE", "program": "our DFT code", "values": {"formation energy": -0.29}, "vCPU_hours": 0.046, "longest_run": "Our DFT code, RPBE relaxation (6 atoms, 72 k-points, 8 steps): 10 s on 4 vCPUs (AMD EPYC)"}], "GGAs with dispersion forces": [{"method": "BEEF-vdW", "program": "VASP 6.6.1", "values": {"formation energy": -0.404}}, {"method": "optB86b-vdW", "program": "VASP 6.6.1", "values": {"formation energy": -0.362}}, {"method": "optB88-vdW", "program": "VASP 6.6.1", "values": {"formation energy": -0.425}}, {"method": "PBE+D3", "program": "our DFT code", "values": {"formation energy": -0.299}, "vCPU_hours": 0.02, "longest_run": "Our DFT code, PBE+D3 relaxation (6 atoms, 72 k-points, 6 steps): 7 s on 4 vCPUs (AMD EPYC)"}, {"method": "rev-vdW-DF2", "program": "VASP 6.6.1", "values": {"formation energy": -0.344}}, {"method": "revPBE+D3", "program": "our DFT code", "values": {"formation energy": -0.311}, "vCPU_hours": 0.029, "longest_run": "Our DFT code, revPBE+D3 relaxation (6 atoms, 72 k-points, 6 steps): 10 s on 4 vCPUs (Intel Xeon)"}, {"method": "rVV10", "program": "VASP 6.6.1", "values": {"formation energy": -0.38}}, {"method": "vdW-DF-cx", "program": "VASP 6.6.1", "values": {"formation energy": -0.321}}, {"method": "vdW-DF2", "program": "VASP 6.6.1", "values": {"formation energy": -0.551}}, {"method": "vdW-DF3-opt2", "program": "VASP 6.6.1", "values": {"formation energy": -0.345}}, {"method": "BEEF-vdW, with its ensemble's spread", "program": "VASP 6.6.1", "relaxed_again_from": "r²SCAN", "uncertainty_of_the_calculation": {"formation energy": 0.13}, "values": {"formation energy": -0.404}}], "meta-GGAs": [{"method": "LAK", "program": "VASP 6.6.1", "values": {"formation energy": -0.412}}, {"method": "MS2", "program": "VASP 6.6.1", "values": {"formation energy": -0.306}}, {"method": "revTPSS", "program": "VASP 6.6.1", "notes": ["In our tests this functional took one or more elements, which it isn't run on, to energies that seem too low by over 0.1 eV per atom. A compound could do the same."], "values": {"formation energy": -0.322}}, {"method": "r²SCAN", "program": "our DFT code", "values": {"formation energy": -0.377, "cohesive energy": 4.79}, "vCPU_hours": 0.028, "longest_run": "Our DFT code, r²SCAN single point with band energies (6 atoms, 72 k-points, bands at 111 k-points): 6 s on 4 vCPUs (AMD EPYC)"}, {"method": "r²SCAN", "program": "VASP 6.6.1", "values": {"formation energy": -0.377, "cohesive energy": 4.79}}, {"method": "r²SCAN", "program": "ABINIT 10.8.3", "notes": ["With this program's PAW files, the formation energies of some oxides, nitrides and fluorides lay 0.04 to 0.07 eV per atom from another program's in tests."], "values": {"formation energy": -0.379}}, {"method": "r²SCAN+D3", "program": "our DFT code", "values": {"formation energy": -0.39}, "vCPU_hours": 0.043, "longest_run": "Our DFT code, r²SCAN+D3 relaxation (6 atoms, 72 k-points, 7 steps): 13 s on 4 vCPUs (AMD EPYC)"}, {"method": "r²SCAN+D4", "program": "our DFT code", "values": {"formation energy": -0.377}, "vCPU_hours": 0.042, "longest_run": "Our DFT code, r²SCAN+D4 relaxation (6 atoms, 72 k-points, 6 steps): 12 s on 4 vCPUs (AMD EPYC)"}, {"method": "r²SCAN+rVV10", "program": "our DFT code", "values": {"formation energy": -0.384, "cohesive energy": 4.86}, "vCPU_hours": 0.027, "longest_run": "Our DFT code, r²SCAN+rVV10 single point with band energies (6 atoms, 72 k-points, bands at 111 k-points): 6 s on 4 vCPUs (AMD EPYC)"}, {"method": "r²SCAN-L", "program": "VASP 6.6.1", "notes": ["In our tests this functional took one or more elements, which it isn't run on, to energies that seem too low by over 0.1 eV per atom. A compound could do the same."], "values": {"formation energy": -0.385}}, {"method": "SCAN", "program": "VASP 6.6.1", "values": {"formation energy": -0.376}}], "hybrid functionals": [{"method": "B3LYP", "program": "our DFT code", "values": {"formation energy": -0.426}, "vCPU_hours": 0.12, "longest_run": "Our DFT code, B3LYP relaxation (6 atoms, 36 k-points, 6 steps): 12 s on 16 vCPUs (AMD EPYC)"}, {"method": "HSE06", "program": "our DFT code", "values": {"formation energy": -0.281}, "vCPU_hours": 0.094, "longest_run": "Our DFT code, HSE06 relaxation (6 atoms, 36 k-points, 6 steps): 9 s on 16 vCPUs (AMD EPYC)"}, {"method": "HSE06", "program": "VASP 6.6.1", "values": {"formation energy": -0.286}}, {"method": "HSE06+D3", "program": "our DFT code", "values": {"formation energy": -0.321}, "vCPU_hours": 0.35, "longest_run": "Our DFT code, HSE06+D3 relaxation (6 atoms, 36 k-points, 5 steps): 39 s on 16 vCPUs (Intel Xeon)"}, {"method": "HSEsol", "program": "our DFT code", "values": {"formation energy": -0.251}, "vCPU_hours": 0.2, "longest_run": "Our DFT code, HSEsol relaxation (6 atoms, 36 k-points, 4 steps): 19 s on 16 vCPUs (AMD EPYC)"}, {"method": "PBE0", "program": "our DFT code", "values": {"formation energy": -0.291}, "vCPU_hours": 0.12, "longest_run": "Our DFT code, PBE0 relaxation (6 atoms, 36 k-points, 6 steps): 13 s on 16 vCPUs (AMD EPYC)"}, {"method": "r²SCAN0", "program": "our DFT code", "values": {"formation energy": -0.37}, "vCPU_hours": 0.15, "longest_run": "Our DFT code, r²SCAN0 relaxation (6 atoms, 36 k-points, 5 steps): 16 s on 16 vCPUs (Intel Xeon)"}, {"method": "r²SCANh", "program": "our DFT code", "values": {"formation energy": -0.374}, "vCPU_hours": 0.13, "longest_run": "Our DFT code, r²SCANh relaxation (6 atoms, 36 k-points, 8 steps): 12 s on 16 vCPUs (Intel Xeon)"}], "the RPA": [{"method": "RPA", "program": "VASP 6.6.1", "structure_from": "r²SCAN", "uncertainty_of_the_calculation": {"formation energy": 0.03}, "notes": ["The RPA's orbitals, r²SCAN's and not PBEsol's, were chosen here partly because they matched measured energies and volumes slightly better, in tests that may have included this crystal."], "values": {"formation energy": -0.44}}], "quantum Monte Carlo and coupled clusters": [{"method": "AFQMC", "program": "Our DFT code; VASP 6.6.1", "structure_from": "r²SCAN", "uncertainty_of_the_calculation": {"cohesive energy": 0.06}, "notes": ["Our DFT code calculated the energy by auxiliary-field quantum Monte Carlo (AFQMC) for the structure that r²SCAN relaxed, in a supercell of 12 atoms at one k-point, with a basis made from PBEsol's orbitals. VASP carried it to the infinite crystal by the random-phase approximation (RPA) on Hartree–Fock orbitals."], "values": {"cohesive energy": 4.83}}, {"method": "diffusion Monte Carlo", "program": "QMCPACK 4.4.0; Quantum ESPRESSO 7.5", "structure_from": "r²SCAN", "uncertainty_of_the_calculation": {"cohesive energy": 0.08}, "values": {"cohesive energy": 4.87}}]}, "without_a_value": [{"methods": ["AM05 in VASP"], "why": "It ran, and gave no value of this that we count. Its report says: Elemental C couldn't be calculated in AM05, so there is no formation energy."}, {"methods": ["OFR2 in VASP"], "why": "Our set-up doesn't run it."}]}